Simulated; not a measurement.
{"formula": "TlAsF4", "space_group": "C2", "property": "relaxed structure and formation energy", "method": {"name": "r²SCAN", "program": "our DFT code", "known_error": "On oxides and halides in our tests, it missed measured formation enthalpies by 0.07 eV per atom and volumes by 1% on average. Its competing phases and elements may have used any of our builds. Put on one zero, their energies agreed within 0.13 meV per atom in nine of ten, but about one magnetic run in fifty ended in another state."}, "notes": ["A learned potential took the relaxation's first steps, and DFT finished it. No distortion of lower symmetry was looked for, except any that an order of spins or orbitals brings, so the crystal may be unstable against one.", "The values with spin–orbit coupling rest on a further run, with no atom moved. All the others leave it out. In our tests on six compounds, our DFT code and VASP differed by 0.01 eV per atom on average in the coupling's effect on the formation energy.", "The hull is built from a list of measured and predicted phases of these elements, in the same method. Most of those were relaxed by a learned potential and then loosely by DFT, which in a few left the potential's cell as it was.", "Without spin–orbit coupling, which lowers free atoms of Tl, Pb, Bi and Po, the cohesive energy is too high.", "A label such as F1 counts that element's sites, in the structure's order.", "The formation energy is relative to hcp Tl, black As (not its usual form) and F₂ molecules.", "Without spin–orbit coupling, the gap in r²SCAN of a halide of Tl or Pb is typically about 10% too narrow.", "With spin–orbit coupling a gap in r²SCAN is usually too narrow, so it needn't be nearer the real one than the gap without."], "caution": "Some of these results are doubtful; see the notes after them.", "structure": {"cell": {"a": 7.922, "b": 4.746, "c": 6.311, "beta": 108.94}, "sites": [["Tl", "2a", 0, 0, 0], ["As", "2b", 0, 0.4923, 0.5], ["F", "4c", 0.1204, 0.5401, 0.8184], ["F", "4c", 0.1499, 0.7467, 0.4641]], "relaxed_in": "r²SCAN", "before_relaxation": {"source": "a calculated one from the Alexandria database", "space_group": "C2", "cell": {"a": 8.022, "b": 4.837, "c": 6.638, "beta": 110.01}, "sites": [["Tl", "2a", 0, 0, 0], ["As", "2b", 0, 0.515, 0.5], ["F", "4c", 0.1164, 0.548, 0.8137], ["F", "4c", 0.1528, 0.7727, 0.4733]]}}, "values": {"formation_energy_eV_per_atom": -2.163, "energy_above_hull_meV_per_atom": 8, "cohesive_energy_eV_per_atom": 3.57, "band_gap_eV": 4.83, "gap_is_direct": false, "least_direct_gap_eV": 4.95, "density_g_per_cm3": 5.26, "volume_Å3_per_atom": 18.7, "magnetic_order": "none", "formation_energy_with_spin_orbit_eV_per_atom": -2.128, "band_gap_with_spin_orbit_eV": 4.67, "least_direct_gap_with_spin_orbit_eV": 4.79, "dimensions_of_bonding": 3, "is_polar": true, "nearest_neighbours_Å": {"As–F": 1.76, "Tl–F": 2.77}, "neighbours": {"Tl": "8 F at 2.77 to 3.08 Å", "As": "4 F (2 at 1.76 and 2 at 1.94 Å)", "F1": "1 As at 1.94 Å and 3 Tl (1 at 2.77, 1 at 2.86 and 1 at 3.08 Å)", "F2": "1 As at 1.76 Å and 1 Tl at 3.03 Å (As–F–Tl 109°)"}, "lowest_mixture_of_other_formulas": [{"formula": "TlAs2F7", "space_group": "P2_1/c", "share_of_atoms": 0.556, "formation_energy_eV_per_atom": -2.216, "structure_is_by_analogy": true}, {"formula": "Tl2AsF5", "space_group": "Cmcm", "share_of_atoms": 0.444, "formation_energy_eV_per_atom": -2.097, "structure_is_by_analogy": true}], "energy_above_that_mixture_meV_per_atom": -1}, "notes_on_the_results": {"notes": ["Through its 8 F, Tl shares edges with 6 Tl and 2 As, and corners with 4 As. Through its 4 F, As shares edges with 2 Tl, and corners with 4 Tl.", "The crystal lies 8 meV per atom above another structure of this formula, one built by analogy with a form of TlSbF₄, in space group P2_1/c. That structure has a formation energy of −2.171 eV per atom and 17.1 Å³ per atom, and is listed with 24 atoms in its primitive cell. On its own mesh of k-points, that structure's gap is 4.7 eV in r²SCAN.", "No moments survive from a start with parallel spins.", "The band gap is indirect, from a point near k = (0, 0.19, 0) to the zone-boundary point k = (1, 0, 0). The least direct gap lies at the zone-boundary point k = (1, 0, 0). Here k is in the reciprocal axes of the conventional cell."]}, "run_times": {"relaxation_and_ground_state": ["The learned potential PET-MAD, first guess at the structure, which DFT may not use (6 atoms): 11 s on 4 vCPUs (AMD EPYC).", "Our DFT code, r²SCAN single point, 2 runs (6 atoms): 6 s (75 k-points) and 12 s (96 k-points, spin-polarised) on 4 vCPUs (Intel Xeon).", "Our DFT code, r²SCAN relaxation (6 atoms, 96 k-points, 10 steps): 28 s on 4 vCPUs (Intel Xeon).", "Our DFT code, r²SCAN relaxation (6 atoms, 320 k-points, 2 steps): 7 s on 16 vCPUs (Intel Xeon).", "Our DFT code, r²SCAN single point with band energies, 2 runs (6 atoms, 96 k-points): 12 s (bands at 31 k-points) and 20 s (bands at 169 k-points) on 4 vCPUs (Intel Xeon).", "Our DFT code, r²SCAN+SOC single point with band energies (6 atoms, 75 k-points, bands at 12 k-points): 18 s on 4 vCPUs (Intel Xeon).", "Our DFT code, r²SCAN+SOC single point with band energies (6 atoms, 75 k-points, with a search for the band edges over many further k-points): 4 s on 16 vCPUs (AMD EPYC).", "Together these used 10 vCPU-minutes."]}}